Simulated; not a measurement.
{"formula": "SnClF", "space_group": "Pnma", "property": "spin–orbit splittings at the band edges", "method": {"name": "r²SCAN with spin–orbit coupling", "program": "dft", "known_error": "In our tests on 11 semiconductors with no atom heavier than tellurium, r²SCAN's split-off energies were typically 5% under the measured ones (in Carrier and Wei, arXiv:cond-mat/0403409), while its gaps are usually too narrow, and its spin splittings have had only one test against measurement (Sakano et al., arXiv:1205.3005)."}, "notes": ["The bands, and so the gap, were made self-consistent with spin–orbit coupling, with no atom moved.", "The crystal has an inversion, which with time reversal keeps every level twofold, so no band's spins are split.", "Coordinates of k are in the reciprocal axes of the conventional cell.", "The remaining notes are on the crystal's structure and ground state.", "The gap of a halide in r²SCAN+rVV10 is typically 25 to 35% too narrow, by our tests."], "caution": "The crystal's structure or ground state is in some doubt; see the notes after the results.", "values": {"r²SCAN_gap_without_the_coupling_eV": 3.66, "r²SCAN_gap_with_the_coupling_eV": 3.62, "valence_top_at": "near k = (0, 0.19, 0)", "conduction_bottom_at": "near k = (0, 0.35, 0)", "valence_spin_splitting_meV": 0, "valence_spin_splitting_coefficient_α_eV_Å": 0, "conduction_spin_splitting_meV": 0, "conduction_spin_splitting_coefficient_α_eV_Å": 0}, "structure": {"cell": {"a": 6.039, "b": 4.32, "c": 10.141}, "sites": [["Sn", "4c", 0.2117, 0.25, 0.0893], ["Cl", "4c", 0.3958, 0.25, 0.865], ["F", "4c", 0.3956, 0.25, 0.5224]], "relaxed_in": "r²SCAN+rVV10", "starting_structure": "a measured one from the Crystallography Open Database"}, "ground_state": {"method": "r²SCAN+rVV10", "program": "dft", "energy_above_hull_meV_per_atom": 0, "magnetic_order": "none"}, "notes_on_the_results": {"notes": ["Without the coupling, neither edge is a threefold level that lies clear of the other bands, so no split-off energy is given.", "The remaining notes are on the crystal's structure and ground state.", "Learned potentials relaxed some other structures of this formula and put them higher, and DFT didn't calculate them, so one may still be lower."]}, "run_times": {"this_property": ["r²SCAN single point, 2 runs (12 atoms): 6 s (36 k-points) and 14 s (140 k-points) on 4 vCPUs (AMD EPYC).", "r²SCAN single point with band energies (12 atoms, 36 k-points, bands at 80 k-points): 7 s on 16 vCPUs (AMD EPYC).", "r²SCAN single point with band energies, 2 runs (12 atoms, 36 k-points): 8 s (bands at 13 k-points) and 11 s (bands at 21 k-points) on 4 vCPUs (AMD EPYC).", "r²SCAN+SOC single point with band energies (12 atoms, 36 k-points, with a search for the band edges over many further k-points): 8 s on 16 vCPUs (AMD EPYC).", "Together these used 6.6 vCPU-minutes."]}}